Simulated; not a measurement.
{"formula": "Cr2NbV3(PO4)6", "space_group": "P1", "property": "effective masses", "method": {"name": "r²SCAN+U without spin–orbit coupling or phonons, as the bare bands' conductivity masses, averaged over each edge's carriers at 300 K", "program": "The DFT code and BoltzTraP2 26.3.1"}, "notes": ["A carrier's mass is the harmonic mean over directions.", "The distance to the next band is the least at one k-point, among the states within 0.1 eV of the edge.", "A density-of-states mass is that of one band with both spins which would hold as many carriers.", "The moments are held in their order, which a real crystal may have lost at 300 K. Another order, even of nearly the same energy, can halve or double a heavy mass.", "Values are capped at 50 mₑ. A heavier mass is only rough, and the interpolation's noise can make it far too light.", "These masses can depend strongly on the U, and with the same U two codes differed by a quarter in one of our tests. Real carriers in such a crystal may hop as small polarons, which are left out.", "Coordinates of k are in the reciprocal axes of the conventional cell.", "The remaining notes are on the crystal's structure and ground state.", "In our tests on oxides, the gap in r²SCAN with a U missed measured ones by 0.5 eV on average, and was about as often too wide as too narrow.", "r²SCAN+U can choose the wrong magnetic order, or give one to a crystal that really has none.", "With a U, an order of the d orbitals can distort a crystal far more than it really does."], "caution": "Some of these results are doubtful; see the notes after them.", "values": {"electron_mass_mₑ": "over 50", "electron_masses_by_direction_mₑ": {"at 4° from a": 38, "at 8° from [01−1]": "over 50", "at 5° from [111]": "over 50"}, "electron_density_of_states_mass_mₑ": 21, "effective_density_of_conduction_states_at_300_K_per_cm3": 2.4e+21, "conduction_bottom_at": "near k = (0.06, 0.34, −0.57)", "distance_to_the_next_conduction_band_of_its_spin_eV": 0.06, "distance_to_the_conduction_bottom_of_the_other_spin_eV": 0.0, "hole_mass_mₑ": 26, "hole_masses_by_direction_mₑ": {"at 7° from [101]": 10, "at 20° from the normal to the ac plane": "over 50", "at 19° from [10−1]": "over 50"}, "hole_density_of_states_mass_mₑ": 9.8, "effective_density_of_valence_states_at_300_K_per_cm3": 7.7e+20, "valence_top_at": "zone-boundary point k = (0.5, 0, −0.5)", "distance_to_the_next_valence_band_of_its_spin_eV": 0.52, "distance_to_the_valence_top_of_the_other_spin_eV": 0.44}, "structure": {"cell": {"a": 8.475, "b": 8.477, "c": 8.625, "alpha": 91.89, "beta": 117.88, "gamma": 119.31}, "sites": [["Cr", "1a", 0, 0, 0], ["Cr", "1a", 0.0117, 0.5063, 0.5114], ["Nb", "1a", 0.3009, 0.8607, 0.1553], ["V", "1a", 0.2927, 0.3594, 0.6501], ["V", "1a", 0.7274, 0.1488, 0.871], ["V", "1a", 0.7336, 0.6496, 0.3702], ["P", "1a", 0.2219, 0.964, 0.7596], ["P", "1a", 0.2283, 0.4483, 0.9746], ["P", "1a", 0.5038, 0.7491, 0.5513], ["P", "1a", 0.5309, 0.2648, 0.4825], ["P", "1a", 0.7964, 0.5485, 0.0442], ["P", "1a", 0.8139, 0.0488, 0.2625], ["O", "1a", 0.0413, 0.2532, 0.9497], ["O", "1a", 0.0522, 0.7669, 0.6012], ["O", "1a", 0.1822, 0.9443, 0.9233], ["O", "1a", 0.1927, 0.1178, 0.6994], ["O", "1a", 0.2002, 0.4452, 0.786], ["O", "1a", 0.205, 0.6138, 0.0215], ["O", "1a", 0.3159, 0.5901, 0.5594], ["O", "1a", 0.3664, 0.0971, 0.2892], ["O", "1a", 0.392, 0.3174, 0.501], ["O", "1a", 0.3924, 0.8116, 0.3872], ["O", "1a", 0.4397, 0.4929, 0.1327], ["O", "1a", 0.4456, 0.01, 0.8357], ["O", "1a", 0.5797, 0.9933, 0.189], ["O", "1a", 0.5905, 0.5138, 0.885], ["O", "1a", 0.6251, 0.688, 0.5131], ["O", "1a", 0.6388, 0.2021, 0.6346], ["O", "1a", 0.6697, 0.9145, 0.7368], ["O", "1a", 0.7068, 0.4227, 0.459], ["O", "1a", 0.8294, 0.571, 0.2362], ["O", "1a", 0.8347, 0.8951, 0.3305], ["O", "1a", 0.8394, 0.3999, 0.0146], ["O", "1a", 0.8449, 0.0601, 0.1002], ["O", "1a", 0.9701, 0.2442, 0.4197], ["O", "1a", 0.9872, 0.7545, 0.0717]], "relaxed_in": "r²SCAN+U (U = 1 eV on Cr and 1 eV on V)", "starting_structure": "a calculated one from the Materials Project"}, "ground_state": {"method": "r²SCAN+U", "program": "dft", "energy_above_hull_meV_per_atom": 43, "magnetic_order": "ferrimagnetic", "kind_of_order_is_decided_in_this_method": false}, "notes_on_the_results": {"notes": ["The conduction band comes within 0.02 eV of its bottom at Γ too.", "Electrons, whose edge lies at a point near k = (0.06, 0.34, −0.57): 38.1 mₑ at 4° from a, 160 at 8° from [01−1] and 380 at 5° from [111], with a harmonic mean of 85. Their band comes within 0.02 eV of that edge at Γ, where the gap counts as direct. Their density-of-states mass, that of one band with both spins which would hold as many carriers as all their valleys do, is 20.7 mₑ. At the edge's own wavevector, the next band of its spin lies 0.08 eV higher. Among the states within 0.1 eV of the edge, that vertical distance falls to about 0.06 eV. The other spin's edge lies at about the same level.", "The valence band comes within 0.02 eV of its top at Γ too.", "Holes, whose edge lies at the zone-boundary point k = (0.5, 0, −0.5): 9.97 mₑ at 7° from [101], 63 at 20° from the normal to the ac plane and 1800 at 19° from [10−1], with a harmonic mean of 25.7. Their band comes within 0.02 eV of that edge at Γ, where the gap counts as direct. Their density-of-states mass, that of one band with both spins which would hold as many carriers as all their valleys do, is 9.81 mₑ. At the edge's own wavevector, the next band of its spin lies 0.58 eV lower. Among the states within 0.1 eV of the edge, that vertical distance falls to about 0.52 eV. The other spin's edge lies about 0.44 eV lower.", "The gap of these bands, 0.97 eV, is well under HSE06's, 2.21, but HSE06 can overstate the gaps of such compounds, so either may be the nearer.", "The remaining notes are on the crystal's structure and ground state.", "The crystal's relaxation began in space group R3 with 36 atoms in the primitive cell, and didn't keep that symmetry.", "The magnetic order is undecided, since the lowest states are too close to rank with confidence."], "on_the_method": {"known_error": "We have no test on magnets or on bands as narrow as its electrons' and holes', whose masses depend strongly on the functional and the U, and whose real carriers often hop as small polarons."}}, "run_times": {"this_property": ["r²SCAN+U single point with band energies, 5 runs (36 atoms, 120 k-points, spin-polarised): from 92 s (bands at 2 k-points) to 5.2 min (bands at 277 k-points) on 16 vCPUs (AMD EPYC), summing to 18 min.", "BoltzTraP2, band interpolation and Boltzmann transport (36 atoms, 11 bands, 304 irreducible k-points): 6 s on 4 vCPUs (AMD EPYC).", "Together these used 4.7 vCPU-hours."]}}